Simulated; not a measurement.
{"formula": "NiFe3Sn2(PO4)6", "space_group": "R3", "property": "band gap", "method": {"name": "HSE06, without phonons or spin–orbit coupling, but for the values that name the coupling", "program": "dft", "known_error": "In our tests on 44 magnetic insulators of 3d metals, HSE06 missed the measured gap, mostly an edge of absorption, by 0.7 eV on average, and was usually too wide."}, "notes": ["The least direct gap is taken within one spin.", "HSE06 can hold up moments and open a false gap in a compound that is really a metal, as many with one d electron or a mixed valence are.", "That is with the moments along c, and is only an estimate, since a magnet's band edges may be other states in the two methods.", "Coordinates of k are in the reciprocal axes of the conventional cell.", "The remaining notes are on the crystal's structure and ground state.", "r²SCAN+U can choose the wrong magnetic order, or give one to a crystal that really has none."], "structure": {"cell": {"a": 8.666, "c": 20.202}, "sites": [["Ni", "3a", 0, 0, -0.0004], ["Fe", "3a", 0, 0, 0.2016], ["Fe", "3a", 0, 0, 0.5067], ["Fe", "3a", 0, 0, 0.7009], ["Sn", "3a", 0, 0, 0.3541], ["Sn", "3a", 0, 0, 0.8517], ["P", "9b", 0.0002, 0.3029, 0.605], ["P", "9b", 0.0346, 0.6643, 0.7687], ["O", "9b", 0.0189, 0.8111, 0.1636], ["O", "9b", 0.0075, 0.2204, 0.6688], ["O", "9b", 0.0005, 0.1688, 0.2793], ["O", "9b", 0.0087, 0.828, 0.7824], ["O", "9b", 0.1262, 0.669, 0.7059], ["O", "9b", 0.1413, 0.4594, 0.2115], ["O", "9b", 0.1662, 0.6706, 0.0948], ["O", "9b", 0.1628, 0.4921, 0.5904]], "relaxed_in": "r²SCAN+U (U = 2.4 eV on Ni and 2.5 eV on Fe)", "starting_structure": "a calculated one from the Materials Project"}, "values": {"band_gap_eV": 1.09, "gap_type": "indirect, but nearly direct", "valence_top_at": "zone-boundary point k = (0, 0.5, 1)", "conduction_bottom_at": "Γ", "least_direct_gap_eV": 1.12, "least_direct_gap_at": "zone-boundary point k = (0.5, 0, 0.5)", "band_gap_with_spin_orbit_eV": 1.09, "sizes_of_the_largest_moments_within_atomic_spheres_μB": {"Fe": 3.98, "Ni": 1.73, "O": 0.1}}, "ground_state": {"method": "r²SCAN+U", "program": "dft", "energy_above_hull_meV_per_atom": 86, "band_gap_eV": 0.59, "band_gap_with_spin_orbit_eV": 0.59, "magnetic_order": "ferrimagnetic"}, "notes_on_the_results": {"notes": ["Both edges belong to the minority spin.", "Spin–orbit coupling doesn't change the gap in r²SCAN+U on this structure, and so is taken not to change HSE06's."]}, "run_times": {"this_property": ["HSE06 single point with band energies (36 atoms, 16 k-points, bands at 2 k-points, spin-polarised): 1.7 min on 16 vCPUs (Intel Xeon)."]}}